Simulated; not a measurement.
{"formula": "MoO3", "space_group": "P2_1/c", "property": "refractive index and optical absorption", "method": {"name": "r²SCAN by independent particles, moved to HSE06's gap, without excitons, local fields, phonons or spin–orbit coupling", "program": "dft", "known_error": "In our tests on 54 crystals with direct gaps over 1.2 eV, it missed the refractive index measured below the gap by 3% on average, while Abbe numbers were about a quarter too high, and absorption near the edge was often only half the measured."}, "notes": ["The onsets share the error of HSE06's gap. In our tests on 25 oxides of early transition metals to which it gave 2 to 4 eV, HSE06 missed the measured gap, mostly an edge of absorption, by 0.4 eV on average, and was usually too wide.", "The remaining notes are on the crystal's structure and ground state.", "The gap in r²SCAN is typically 20 to 30% too narrow, by our tests."], "structure": {"cell": {"a": 7.19, "b": 7.621, "c": 10.529, "beta": 131.95}, "sites": [["Mo", "4e", 0.0381, 0.0437, 0.2871], ["Mo", "4e", 0.4582, 0.5352, 0.7084], ["O", "4e", 0.0226, 0.239, 0.7297], ["O", "4e", 0.2074, 0.0135, 0.9976], ["O", "4e", 0.2139, 0.0536, 0.5039], ["O", "4e", 0.2838, 0.5354, 0.2831], ["O", "4e", 0.2859, 0.5361, 0.7879], ["O", "4e", 0.4901, 0.7389, 0.2074]], "relaxed_in": "r²SCAN", "starting_structure": "a calculated one from the Materials Project"}, "values": {"refractive_index_at_long_wavelengths": 2.37, "electronic_permittivity": 5.64, "refractive_index_at_589_nm": 2.51, "refractive_index_at_589_nm_by_polarisation": {"perpendicular to the ab plane": 2.41, "along b": 2.46, "along a": 2.66}, "birefringence_at_long_wavelengths": 0.172, "birefringence_at_589_nm": 0.247, "abbe_number": 13, "onset_of_direct_absorption_at_1_per_μm_eV": 3.21, "onset_above_band_gap_eV": 0.37, "onset_of_direct_absorption_at_10_per_μm_eV": 3.75, "direct_absorption_at_589_nm_per_μm": 0, "efficiency_of_an_ideal_solar_cell_0.5_μm_thick_by_direct_absorption_percent": 2.9}, "measured": ["Measured on MoO3 (Pnma): electronic permittivity 5.7.", "Measured on MoO3 (Pnma): electronic permittivity 5.31.", "Measured on MoO3 (Pnma): refractive index 2.3."], "ground_state": {"method": "r²SCAN", "program": "dft", "energy_above_hull_meV_per_atom": 0, "magnetic_order": "none"}, "notes_on_the_results": {"notes": ["Every transition is moved up by 0.88 eV, which makes the least direct gap 2.83 eV, as in HSE06. That is also its band gap.", "The transition across r²SCAN's least direct gap, at Γ, is forbidden or nearly so: its Kane energy 2|p|²/m is under 0.01 eV. The first transition at that point whose mean Kane energy is 1 eV or more lies 0.66 eV higher.", "Direct absorption that is under 1 per μm, but can still matter in a thick piece, begins at the least direct gap of 2.83 eV.", "Some polarisation reaches 1 per μm at 3.18 eV, and at 3.73 eV all of them do, a spread of 0.55 eV.", "Up to 10 eV, the mean ε₂, smoothed, has peaks of 10 at 5.4 eV and 5.3 at 9.3 eV.", "Sunlight (AM1.5G) offers 2.9 mA/cm² above the band gap of 2.83 eV, of which a film 500 nm thick on a mirror, with no reflection at its front, absorbs 1.2. With only the radiative loss of a perfect absorber with that gap, a film's efficiency would be 2.9%."]}, "run_times": {"this_property": ["HSE06 single point (32 atoms, 24 k-points): 3.1 min on 16 vCPUs (AMD EPYC).", "r²SCAN single point with independent-particle optics (32 atoms, 36 k-points, 133 empty bands): 50 min on 4 vCPUs (AMD EPYC).", "r²SCAN single point with independent-particle optics (32 atoms, 36 k-points, 1 k-point for the optics, 85 empty bands): 17 s on 16 vCPUs (Intel Xeon).", "Together these used 4.2 vCPU-hours."]}}